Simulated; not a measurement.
{"formula": "Cr2NiRh6", "space_group": "Fmmm", "property": "electric field gradients and quadrupole couplings", "method": {"name": "r²SCAN", "program": "our DFT code", "known_error": "In our tests on 74 crystals, none a known magnet or with a U, 83 quadrupole couplings lay typically 10% from the measured ones, but small ones can be far off, and in four salts with nearly degenerate d orbitals Fe's Mössbauer splittings were mostly 1.6 to 3 times too large."}, "notes": ["The gradients are for atoms at rest. Vzz is the tensor's principal value of largest size. A coupling is the size of eQVzz/h, for the isotope's tabulated quadrupole moment Q (Stone, IAEA, INDC(NDS)-0833, 2021). A site's number counts its element's sites in the structure's order.", "The gradient at Ni is less sure than the known error says. In our repeats of gradients over 0.3 × 10²¹ V/m² that passed our other checks, our DFT code's and VASP's sizes differed by over a quarter at 17 of 48 sites of Ni and 12 of 44 of Ir, against 4% of all others.", "The gradients are those of the magnetic state, whose order, uneven filling of the orbitals or slight distortion can give a site a gradient or an asymmetry that the structure's symmetry forbids. Where it makes a site's atoms differ, the largest is given. An NQR line leaves out the hyperfine field of that order, which would split it.", "The remaining notes are on the crystal's structure and ground state.", "r²SCAN puts the magnetic metals Cr, Fe and Co too low in energy beside many of their compounds, so one that has been made can seem unstable, most of all where that element is among its competing phases.", "r²SCAN can give a metal moments that are too large, or that the real one lacks, and can choose the wrong order."], "caution": "Some of these results are doubtful; see the notes after them.", "structure": {"cell": {"a": 3.786, "b": 11.061, "c": 11.38}, "sites": [["Cr", "8i", 0, 0, 0.3413], ["Ni", "4a", 0, 0, 0], ["Rh", "8h", 0, 0.3362, 0], ["Rh", "16m", 0, 0.1598, 0.1682]], "relaxed_in": "r²SCAN", "starting_structure": "a calculated one from the Alexandria database"}, "values": {"sites": {"Cr": {"Vzz_1e21_V_per_m2": -1.88, "asymmetry": 0.16, "Vzz_axis": "along b", "isotope": "53Cr", "quadrupole_coupling_size_MHz": 6.83, "highest_NQR_line_MHz": 3.43}, "Ni": {"Vzz_1e21_V_per_m2": -2.65, "asymmetry": 0.02, "isotope": "61Ni", "quadrupole_coupling_size_MHz": 10.4, "highest_NQR_line_MHz": 5.19}, "Rh1": {"Vzz_1e21_V_per_m2": -1.2, "asymmetry": 0.29}, "Rh2": {"Vzz_1e21_V_per_m2": 1.44, "asymmetry": 0.63}}}, "ground_state": {"method": "r²SCAN", "program": "our DFT code", "energy_above_hull_meV_per_atom": 62, "magnetic_order": "ferrimagnetic"}, "notes_on_the_results": {"notes": ["By Löwdin's projections, Cr's d orbitals hold 4.94 electrons, and dxy + dx²−y² − (dxz + dyz)/2 − dz² is −0.06, with z along the axis of Vzz. These counts move charge from anions to cations, so they compare only between sites with like neighbours, and to about 0.03 electron. A positive imbalance makes Vzz more positive, but uneven p orbitals, which aren't counted, often outweigh it.", "At Ni, Rh1 and Rh2, a coarser mesh of k-points may change the gradient by up to a quarter, or by 0.04 × 10²¹ V/m² where it is small."]}, "run_times": {"this_property": ["Our DFT code, r²SCAN single point with electric field gradients, 2 runs (9 atoms, spin-polarised): 84 s (1,536 k-points) and 2.7 min (3,600 k-points) on 16 vCPUs (AMD EPYC).", "Our DFT code, r²SCAN single point (9 atoms, 900 k-points, spin-polarised): 72 s on 16 vCPUs (Intel Xeon).", "Together these used 85 vCPU-minutes."]}}